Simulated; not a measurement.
{"formula": "NpCl2F5", "space_group": "P-1", "property": "Mössbauer parameters", "of": {"nucleus": "237Np"}, "method": {"name": "r²SCAN+rVV10", "program": "dft", "known_error": "In our tests its isomer shifts missed 6 measured ones by 6 mm/s on average, of a range of 92."}, "notes": ["The parameters are for atoms at rest. They are calculated with harder PAW data than usual. Velocities are for the γ ray of 59.54 keV. The coupling is eQVzz, for the ground level's tabulated quadrupole moment Q of +3886 mb (Stone, IAEA, INDC(NDS)-0833, 2021).", "The isomer shift is against NpAl₂, from the density at the nucleus by a straight line that is fitted to the measured shifts of 6 sites. So few sites, of which only one is in a metal, make the known error itself unsure. The one of Np(VI) was missed by 16 mm/s when it was left out of the fit. We haven't compared this nucleus's calculated couplings with measured ones.", "Spin–orbit coupling is left out, which can move the gradients at and beside Np. In our tests it moved some heavy elements' by next to nothing, and Bi's in Bi₂Se₃ by over half.", "The gradients are those of the magnetic state, whose order, uneven filling of the orbitals or slight distortion can give a site a gradient or an asymmetry that the structure's symmetry forbids.", "The remaining notes are on the crystal's structure and ground state.", "A partly filled 5f shell has several states in r²SCAN, and a calculation can end in one that is up to 0.1 eV per atom above the lowest, with another gap and another ranking of the magnetic orders.", "The ground state's moments on neptunium are the spins alone, without the orbital moments that spin–orbit coupling brings. The real moments on neptunium, and their order, may be quite different, or they may vanish.", "r²SCAN puts the filled 5f levels of neptunium too high and the empty ones too low, so the real gap may be much wider than r²SCAN's, as it was by 1.5 to 2 eV in our tests of three dioxides.", "r²SCAN+rVV10 can choose the wrong magnetic order, or give one to a crystal that really has none."], "caution": "The crystal's structure or ground state is in some doubt; see the notes after the results.", "values": {"sites": {"Np": {"isomer_shift_mm_per_s": -35, "quadrupole_coupling_mm_per_s": null}}}, "structure": {"cell": {"a": 4.52, "b": 4.99, "c": 7.761, "alpha": 100.09, "beta": 84.4, "gamma": 63.28}, "sites": [["Np", "1a", 0, 0, 0], ["Cl", "2i", 0.2511, 0.4114, 0.4681], ["F", "1d", 0.5, 0, 0], ["F", "2i", 0.0123, 1.0636, 0.7535], ["F", "2i", 0.2469, 0.5415, -0.112]], "relaxed_in": "r²SCAN+rVV10", "starting_structure": "a calculated one from the Alexandria database"}, "ground_state": {"method": "r²SCAN+rVV10", "program": "dft", "energy_above_hull_meV_per_atom": 48, "magnetic_order": "antiferromagnetic", "kind_of_order_is_decided_in_this_method": false}, "notes_on_the_results": {"notes": ["At Np the calculation gives a quadrupole coupling eQVzz of +43.09 mm/s, from Vzz = +22.0 along a and η = 0.25, with Vzz in 10²¹ V/m².", "No quadrupole coupling is given as a value, since the f shell may be partly filled, and this calculation can't be relied on for which of its orbitals are filled.", "No hyperfine field is given, since at Np it usually comes mostly from the 5f electrons' orbital moment, which needs spin–orbit coupling.", "The remaining notes are on the crystal's structure and ground state.", "The crystal's relaxation moved far from the starting structure.", "The magnetic order is undecided, since the lowest states are too close to rank with confidence."]}, "run_times": {"this_property": ["r²SCAN+rVV10 single point with electric field gradients (16 atoms, 160 k-points, spin-polarised, 800 eV cutoff): 2.5 min on 16 vCPUs (Intel Xeon)."]}}